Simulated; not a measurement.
{"formula": "Ag5AuZn6", "space_group": "Immm", "property": "optical response and colour of a metal", "method": {"name": "r²SCAN", "program": "dft", "known_error": "In our tests on 21 metals, its reflectance near 633 nm missed the measured one by 4 percentage points in the median, but by 19 to 28 in copper, TiN and AuAl₂, and in an earlier test by 38 in VN."}, "notes": ["The spectrum is that of independent particles, without local fields or spin–orbit coupling. The free electrons' damping isn't calculated, but taken as 0.1 eV. The transitions between bands are smeared by 0.1 eV, and their lifetimes, which would smooth peaks and dips, are left out.", "A reflectance is a flat surface's at normal incidence, and the colour is that of its mirror reflection in daylight. They and ε are means over polarisations. The film is free-standing and has that mean ε, and the sunlight is AM1.5G. The sphere is far smaller than the wavelength, and a value for a range is a mean over photon energy. The dip is the lowest clear local minimum from 390 to 750 nm, and its place is only rough.", "r²SCAN puts the filled d bands of Ag too high, so any transitions from them begin too low, in a true metal by some tenths of an eV.", "The lowest plasmon is taken as the first energy at which ε₁ rises through zero with an ε₂ under 2, or under 5 if that zero is sharp."], "values": {"unscreened_plasma_energy_of_free_electrons_eV": 8.58, "least_unscreened_plasma_energy_over_polarisations_eV": 8.29, "polarisation_of_plasmon_and_onset": "none, as they are those of the mean ε", "lowest_plasmon_eV": null, "interband_onset_eV": null, "reflectance_percent": {"450 nm": 57, "550 nm": 62, "633 nm": 80, "650 nm": 85}, "permittivity_at_633_nm": {"ε1": -11, "ε2": 5.1}, "dip_in_reflectance": {"wavelength_nm": 470, "reflectance_percent": 57}, "interband_ε2": {"0.5 eV": 39, "0.75 eV": 10, "1 eV": 4.3, "1.25 eV": 2.3, "1.5 eV": 1.4, "2 eV": 5.0, "3 eV": 10, "5 eV": 3.1}, "plasmonic_quality_−ε1/ε2_at_633_nm": 2.2, "colour_CIELAB": {"L*": 84, "a*": 7, "b*": 7, "C*": 10}, "sunlight_absorbed_by_an_opaque_piece_percent": 17, "daylight_through_a_10_nm_film_percent": 40, "width_of_hyperbolic_range_eV": 0.0, "absorption_of_a_small_sphere_in_water_um2_per_um3": {"400 to 700 nm": 22, "700 to 1350 nm": 0.64}, "mean_interband_ε2_from_800_to_2500_nm": 7.9}, "structure": {"cell": {"a": 4.366, "b": 6.515, "c": 13.092}, "sites": [["Ag", "2a", 0, 0, 0], ["Ag", "4i", 0, 0, 0.3275], ["Ag", "4j", 0.5, 0, 0.1648], ["Au", "2d", 0.5, 0, 0.5], ["Zn", "4h", 0, 0.2437, 0.5], ["Zn", "8l", 0, 0.2533, 0.165]], "relaxed_in": "r²SCAN", "starting_structure": "a calculated one from the Alexandria database"}, "ground_state": {"method": "r²SCAN", "program": "dft", "energy_above_hull_meV_per_atom": 14, "magnetic_order": "none"}, "notes_on_the_results": {"notes": ["The free electrons' plasma energy is 8.58 eV (8.8 along a, 8.7 along b and 8.3 along c). The mean ε₁ first rises through zero at 7.19 eV, but with an ε₂ of 2.4 that is too damped to count as a plasmon. With such a loss a zero counts only if its width is under a fifth of its energy, and this one's width is more than that energy. The mean ε has no plasmon up to 19 eV.", "Up to 8 eV, the mean ε₂ of the transitions between bands has a local peak of 10 at 2.8 eV. It is already over 1 at 0.3 eV, the lowest energy that is looked at, so no onset is given.", "At 633 nm, depending on the polarisation, it reflects 83% along a, 74% along b and 83% along c, a contrast of 9 points.", "The absorption of a small sphere of it in water has no strong, clear peak between 0.5 and 5 eV, but rises to 155 μm² per μm³ by 5 eV. The sphere's plasmon needs ε₁ near −3.5 and a small ε₂.", "From 7.11 eV to 7.29 eV, ε₁ is negative for one polarisation and positive for another. But to count as hyperbolic it has to be larger in size than ε₂ in both, and no such range is 0.05 eV wide. Within that stretch it comes nearest at 7.22 eV, where ε is 0.04 + 2.5i along a, −0.05 + 2.4i along b and 0.05 + 2.5i along c.", "The remaining notes are on the crystal's structure and ground state.", "The crystal's relaxation began in space group C2/m with 12 atoms in the primitive cell, and ended within 0.03 Å of the higher symmetry of space group Immm."]}, "run_times": {"this_property": ["r²SCAN single point with independent-particle optics (12 atoms, 320 k-points, 57 empty bands, k·p interpolation between the k-points): 34 min on 16 vCPUs (AMD EPYC)."]}}